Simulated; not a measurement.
{"series": "Atoms on a site of Se, in monolayer PtSe₂", "what_changes": "what is put in", "about": "These values are gathered from the members' own records, and the series may have further members that aren't given here. A pair of members is compared in the methods that have both. The methods disagree on it if two put it in opposite orders, each by more than any stated margin, and it's otherwise too close to tell if one is within that margin. Signs are counted likewise. A percentage is null where the mean size is within the margin. Agreement between methods doesn't show that they're right.", "quantities": [{"quantity": "the neutral defect's formation energy, with every element from its own phase, in eV", "methods_and_checks": ["Plane-wave DFT, of single defects or pairs in free-standing monolayers, in cells of 72 to 252 sites at Γ, with no spin–orbit coupling. Each charge's lowest shape and spin was searched for, and charged cells are corrected to a lone defect. HSE06, r²SCAN+rVV10 and rev-vdW-DF2 are relaxed on their own lattices. The screened hybrid, whose exact exchange follows the sheet's screening, is a single point on HSE06's structure. X_Y is X on a site of Y, v a vacancy, ad an adatom and i an interstitial. The levels missed their lab check, by about 15% of the gap against 12 that were measured on substrates, and ordered those no better than chance. HSE06's type of doping was right in 24 of 26 cases. No formation energy was checked against a measurement."], "members": [{"member": "v_Se", "note": "The defect overlaps its images, so this value depends on the cell's size. In r²SCAN+rVV10 it moves by +0.14 eV from Γ to the zone's boundary.", "HSE06": 2.09, "r²SCAN+rVV10": 2.07, "rev-vdW-DF2": 1.83}, {"member": "H_Se", "note": "The defect overlaps its images, so this value depends on the cell's size. In r²SCAN+rVV10 it moves by +0.15 eV from Γ to the zone's boundary.", "HSE06": 1.95, "r²SCAN+rVV10": 1.94, "rev-vdW-DF2": 1.81}, {"member": "B_Se", "note": "The defect overlaps its images, so this value depends on the cell's size. In r²SCAN+rVV10 it moves by +0.17 eV from Γ to the zone's boundary.", "HSE06": 2.48, "r²SCAN+rVV10": 2.33, "rev-vdW-DF2": 2.14}, {"member": "C_Se", "note": "The defect overlaps its images, so this value depends on the cell's size. In r²SCAN+rVV10 it moves by +0.13 eV from Γ to the zone's boundary.", "HSE06": 4.11, "r²SCAN+rVV10": 3.85, "rev-vdW-DF2": 3.59}, {"member": "N_Se", "HSE06": 3.64, "r²SCAN+rVV10": 3.19, "rev-vdW-DF2": 3.1}, {"member": "O_Se", "r²SCAN+rVV10": 0.34, "rev-vdW-DF2": 0.2}, {"member": "F_Se"}, {"member": "Mg_Se", "note": "The defect overlaps its images, so this value depends on the cell's size. In r²SCAN+rVV10 it moves by +0.18 eV from Γ to the zone's boundary.", "HSE06": 1.06, "r²SCAN+rVV10": 1.08}, {"member": "Al_Se", "note": "The defect overlaps its images, so this value depends on the cell's size. In r²SCAN+rVV10 it moves by +0.18 eV from Γ to the zone's boundary.", "HSE06": 1.01, "r²SCAN+rVV10": 1.06, "rev-vdW-DF2": 0.78}, {"member": "Si_Se", "HSE06": 0.99, "r²SCAN+rVV10": 1.02, "rev-vdW-DF2": 0.82}, {"member": "P_Se", "HSE06": 0.97, "r²SCAN+rVV10": 0.92, "rev-vdW-DF2": 0.83}, {"member": "S_Se", "HSE06": 0.09, "r²SCAN+rVV10": 0.0, "rev-vdW-DF2": -0.04}, {"member": "Cl_Se"}, {"member": "Ti_Se", "note": "The defect overlaps its images, so this value depends on the cell's size. In r²SCAN+rVV10 it moves by +0.20 eV from Γ to the zone's boundary. At the charge 0 the same atoms were 1.0 eV lower as another defect, in HSE06, which isn't counted.", "HSE06": 0.63, "rev-vdW-DF2": 0.7}, {"member": "V_Se", "note": "Its reservoir is a metal that HSE06 suits poorly. The defect overlaps its images, so this value depends on the cell's size. In r²SCAN+rVV10 it moves by +0.20 eV from Γ to the zone's boundary.", "HSE06": 1.34, "r²SCAN+rVV10": 1.84, "rev-vdW-DF2": 2.09}, {"member": "Cr_Se", "note": "Its reservoir is a metal that HSE06 suits poorly. The defect overlaps its images, so this value depends on the cell's size. In r²SCAN+rVV10 it moves by +0.20 eV from Γ to the zone's boundary.", "HSE06": 1.9, "r²SCAN+rVV10": 2.23, "rev-vdW-DF2": 2.6}, {"member": "Mn_Se", "note": "Its reservoir is a metal that HSE06 suits poorly. The defect overlaps its images, so this value depends on the cell's size. In r²SCAN+rVV10 it moves by +0.20 eV from Γ to the zone's boundary.", "HSE06": 0.82, "r²SCAN+rVV10": 1.08, "rev-vdW-DF2": 1.72}, {"member": "Fe_Se", "note": "Its reservoir is a metal that HSE06 suits poorly. The defect overlaps its images, so this value depends on the cell's size. In r²SCAN+rVV10 it moves by +0.20 eV from Γ to the zone's boundary.", "HSE06": 1.82, "r²SCAN+rVV10": 2.41, "rev-vdW-DF2": 2.47}, {"member": "Co_Se", "note": "Its reservoir is a metal that HSE06 suits poorly. The defect overlaps its images, so this value depends on the cell's size. In r²SCAN+rVV10 it moves by +0.19 eV from Γ to the zone's boundary.", "HSE06": 1.85, "r²SCAN+rVV10": 2.54, "rev-vdW-DF2": 2.65}, {"member": "Ni_Se", "note": "Its reservoir is a metal that HSE06 suits poorly. The defect overlaps its images, so this value depends on the cell's size. In r²SCAN+rVV10 it moves by +0.19 eV from Γ to the zone's boundary.", "HSE06": 1.81, "r²SCAN+rVV10": 2.21, "rev-vdW-DF2": 1.95}, {"member": "Cu_Se", "note": "The defect overlaps its images, so this value depends on the cell's size. In r²SCAN+rVV10 it moves by +0.18 eV from Γ to the zone's boundary.", "HSE06": 2.25, "r²SCAN+rVV10": 2.42, "rev-vdW-DF2": 2.13}, {"member": "Zn_Se", "note": "The defect overlaps its images, so this value depends on the cell's size. In r²SCAN+rVV10 it moves by +0.17 eV from Γ to the zone's boundary.", "HSE06": 1.65, "r²SCAN+rVV10": 1.74, "rev-vdW-DF2": 1.5}, {"member": "Ga_Se", "note": "The defect overlaps its images, so this value depends on the cell's size. In r²SCAN+rVV10 it moves by +0.16 eV from Γ to the zone's boundary.", "HSE06": 1.3, "r²SCAN+rVV10": 1.32, "rev-vdW-DF2": 1.09}, {"member": "Ge_Se", "HSE06": 1.28, "r²SCAN+rVV10": 1.3, "rev-vdW-DF2": 1.04}, {"member": "As_Se", "HSE06": 1.05, "r²SCAN+rVV10": 1.05, "rev-vdW-DF2": 0.96}, {"member": "Br_Se", "r²SCAN+rVV10": 0.78, "rev-vdW-DF2": 0.78}, {"member": "Y_Se", "note": "The defect overlaps its images, so this value depends on the cell's size. In r²SCAN+rVV10 it moves by +0.19 eV from Γ to the zone's boundary. At the charge 0, r²SCAN+rVV10 has another shape or spin than HSE06, and rev-vdW-DF2 starts from that. At the charge 0 the same atoms were 0.1 eV lower as another defect, in HSE06, which isn't counted.", "r²SCAN+rVV10": -0.35, "rev-vdW-DF2": -0.34}, {"member": "Zr_Se", "note": "The defect overlaps its images, so this value depends on the cell's size. In r²SCAN+rVV10 it moves by +0.24 eV from Γ to the zone's boundary. At the charge 0 the same atoms were 1.3 eV lower as another defect, in HSE06, which isn't counted.", "HSE06": 0.38, "r²SCAN+rVV10": 0.39, "rev-vdW-DF2": 0.45}, {"member": "Nb_Se", "note": "The defect overlaps its images, so this value depends on the cell's size. In r²SCAN+rVV10 it moves by +0.23 eV from Γ to the zone's boundary. At the charge 0 the same atoms were 1.2 eV lower as another defect, in HSE06, which isn't counted.", "HSE06": 2.26, "r²SCAN+rVV10": 2.34, "rev-vdW-DF2": 2.46}, {"member": "Mo_Se", "note": "The defect overlaps its images, so this value depends on the cell's size. In r²SCAN+rVV10 it moves by +0.23 eV from Γ to the zone's boundary.", "HSE06": 3.66, "r²SCAN+rVV10": 3.78, "rev-vdW-DF2": 3.94}, {"member": "Ru_Se", "note": "Its reservoir is a metal that HSE06 suits poorly. The defect overlaps its images, so this value depends on the cell's size. In r²SCAN+rVV10 it moves by +0.21 eV from Γ to the zone's boundary.", "HSE06": 3.01, "r²SCAN+rVV10": 3.48, "rev-vdW-DF2": 3.79}, {"member": "Pd_Se", "note": "Its reservoir is a metal that HSE06 suits poorly. The defect overlaps its images, so this value depends on the cell's size. In r²SCAN+rVV10 it moves by +0.20 eV from Γ to the zone's boundary.", "HSE06": 1.25, "r²SCAN+rVV10": 1.58, "rev-vdW-DF2": 1.43}, {"member": "Ag_Se", "note": "The defect overlaps its images, so this value depends on the cell's size. In r²SCAN+rVV10 it moves by +0.19 eV from Γ to the zone's boundary.", "HSE06": 2.1, "r²SCAN+rVV10": 2.2, "rev-vdW-DF2": 1.97}, {"member": "In_Se", "note": "The defect overlaps its images, so this value depends on the cell's size. In r²SCAN+rVV10 it moves by +0.14 eV from Γ to the zone's boundary.", "HSE06": 1.68, "r²SCAN+rVV10": 1.62}, {"member": "Sn_Se", "note": "At the charge 0, r²SCAN+rVV10 has another shape or spin than HSE06, and rev-vdW-DF2 starts from that.", "HSE06": 1.62, "r²SCAN+rVV10": 1.52, "rev-vdW-DF2": 1.25}, {"member": "Sb_Se", "HSE06": 1.19, "r²SCAN+rVV10": 1.11, "rev-vdW-DF2": 0.96}, {"member": "Te_Se", "r²SCAN+rVV10": 0.18, "rev-vdW-DF2": 0.16}, {"member": "I_Se", "HSE06": 1.11, "r²SCAN+rVV10": 1.11, "rev-vdW-DF2": 1.05}, {"member": "Hf_Se", "note": "The defect overlaps its images, so this value depends on the cell's size. In r²SCAN+rVV10 it moves by +0.25 eV from Γ to the zone's boundary. At the charge 0 the same atoms were 1.7 eV lower as another defect, in HSE06, which isn't counted.", "HSE06": 0.72, "r²SCAN+rVV10": 0.77, "rev-vdW-DF2": 0.7}, {"member": "Ta_Se", "note": "The defect overlaps its images, so this value depends on the cell's size. In r²SCAN+rVV10 it moves by +0.19 eV from Γ to the zone's boundary. At the charge 0 the same atoms were 1.3 eV lower as another defect, in HSE06, which isn't counted.", "HSE06": 2.42, "r²SCAN+rVV10": 2.5, "rev-vdW-DF2": 2.38}, {"member": "W_Se", "note": "The defect overlaps its images, so this value depends on the cell's size. In r²SCAN+rVV10 it moves by +0.17 eV from Γ to the zone's boundary. At the charge 0 the same atoms were 1.6 eV lower as another defect, in HSE06, which isn't counted.", "HSE06": 4.63, "r²SCAN+rVV10": 4.52, "rev-vdW-DF2": 4.11}, {"member": "Re_Se", "note": "Its reservoir is a metal that HSE06 suits poorly. The defect overlaps its images, so this value depends on the cell's size. In r²SCAN+rVV10 it moves by +0.23 eV from Γ to the zone's boundary. At the charge 0 the same atoms were 1.3 eV lower as another defect, in HSE06, which isn't counted.", "HSE06": 4.25, "r²SCAN+rVV10": 4.47, "rev-vdW-DF2": 4.7}, {"member": "Pt_Se", "note": "Its reservoir is a metal that HSE06 suits poorly. The defect overlaps its images, so this value depends on the cell's size. In r²SCAN+rVV10 it moves by +0.22 eV from Γ to the zone's boundary.", "HSE06": 1.72, "r²SCAN+rVV10": 2.0, "rev-vdW-DF2": 1.82}, {"member": "Au_Se", "note": "The defect overlaps its images, so this value depends on the cell's size. In r²SCAN+rVV10 it moves by +0.20 eV from Γ to the zone's boundary.", "HSE06": 2.17, "r²SCAN+rVV10": 2.24, "rev-vdW-DF2": 1.96}, {"member": "Pb_Se", "HSE06": 1.45, "r²SCAN+rVV10": 1.33, "rev-vdW-DF2": 1.26}, {"member": "Bi_Se", "HSE06": 1.28, "r²SCAN+rVV10": 1.2, "rev-vdW-DF2": 1.06}]}, {"quantity": "the (+1/0) level, in eV above the middle of each method's own gap", "methods_and_checks": ["Plane-wave DFT, of single defects or pairs in free-standing monolayers, in cells of 72 to 252 sites at Γ, with no spin–orbit coupling. Each charge's lowest shape and spin was searched for, and charged cells are corrected to a lone defect. HSE06, r²SCAN+rVV10 and rev-vdW-DF2 are relaxed on their own lattices. The screened hybrid, whose exact exchange follows the sheet's screening, is a single point on HSE06's structure. X_Y is X on a site of Y, v a vacancy, ad an adatom and i an interstitial. The levels missed their lab check, by about 15% of the gap against 12 that were measured on substrates, and ordered those no better than chance. HSE06's type of doping was right in 24 of 26 cases. No formation energy was checked against a measurement."], "members": [{"member": "v_Se", "note": "HSE06's gap is 1.98 eV.", "HSE06": -0.66, "screened hybrid": -0.66, "r²SCAN+rVV10": -0.72, "rev-vdW-DF2": -0.67}, {"member": "H_Se", "note": "HSE06's gap is 1.98 eV.", "HSE06": -0.42, "screened hybrid": -0.38, "r²SCAN+rVV10": -0.39, "rev-vdW-DF2": -0.35}, {"member": "B_Se", "note": "HSE06's gap is 1.98 eV.", "HSE06": -0.83, "screened hybrid": -0.76, "r²SCAN+rVV10": -0.75}, {"member": "C_Se", "note": "HSE06's gap is 1.98 eV.", "HSE06": -1.15, "screened hybrid": -1.06, "r²SCAN+rVV10": -1.01, "rev-vdW-DF2": -0.89}, {"member": "N_Se", "note": "HSE06's gap is 1.98 eV. At the charge +1 the carrier is lower when spread over the cell in HSE06, where a higher state that holds it is counted.", "HSE06": -1.33, "screened hybrid": -1.19, "r²SCAN+rVV10": -1.09, "rev-vdW-DF2": -0.78}, {"member": "O_Se", "note": "No such level was found in or near the gap."}, {"member": "F_Se", "note": "HSE06's gap is 1.98 eV.", "HSE06": -0.25, "screened hybrid": -0.19, "r²SCAN+rVV10": -0.2, "rev-vdW-DF2": -0.18}, {"member": "Mg_Se", "note": "HSE06's gap is 1.98 eV.", "HSE06": -0.72, "screened hybrid": -0.66, "r²SCAN+rVV10": -0.63, "rev-vdW-DF2": -0.51}, {"member": "Al_Se", "note": "HSE06's gap is 1.98 eV.", "screened hybrid": -0.61, "r²SCAN+rVV10": -0.61, "rev-vdW-DF2": -0.57}, {"member": "Si_Se", "note": "HSE06's gap is 1.98 eV.", "HSE06": -1.02, "screened hybrid": -0.93, "r²SCAN+rVV10": -0.89, "rev-vdW-DF2": -0.79}, {"member": "P_Se", "note": "HSE06's gap is 1.98 eV.", "HSE06": -0.84, "screened hybrid": -0.78, "r²SCAN+rVV10": -0.77, "rev-vdW-DF2": -0.62}, {"member": "S_Se", "note": "No such level was found in or near the gap."}, {"member": "Cl_Se", "note": "HSE06's gap is 1.98 eV.", "HSE06": -0.1, "screened hybrid": -0.05, "r²SCAN+rVV10": -0.06, "rev-vdW-DF2": -0.02}, {"member": "Ti_Se", "note": "HSE06's gap is 1.98 eV. At the charge +1 the same atoms were 0.6 eV lower as another defect, in r²SCAN+rVV10's rough search, which isn't counted. At the charge 0 the same atoms were 1.0 eV lower as another defect, in HSE06, which isn't counted.", "HSE06": -1.12, "screened hybrid": -1.02, "r²SCAN+rVV10": -0.98}, {"member": "V_Se", "note": "HSE06's gap is 1.98 eV.", "HSE06": -1.04, "screened hybrid": -1.0, "r²SCAN+rVV10": -0.97, "rev-vdW-DF2": -0.79}, {"member": "Cr_Se", "note": "HSE06's gap is 1.98 eV.", "HSE06": -0.62, "screened hybrid": -0.65, "r²SCAN+rVV10": -0.66, "rev-vdW-DF2": -0.64}, {"member": "Mn_Se", "note": "HSE06's gap is 1.98 eV.", "HSE06": -1.0, "screened hybrid": -1.01, "r²SCAN+rVV10": -0.97, "rev-vdW-DF2": -0.88}, {"member": "Fe_Se", "note": "HSE06's gap is 1.98 eV.", "HSE06": -0.41, "screened hybrid": -0.26, "r²SCAN+rVV10": -0.25, "rev-vdW-DF2": -0.31}, {"member": "Co_Se", "note": "HSE06's gap is 1.98 eV.", "HSE06": -0.53, "screened hybrid": -0.39, "r²SCAN+rVV10": -0.38, "rev-vdW-DF2": -0.55}, {"member": "Ni_Se", "note": "HSE06's gap is 1.98 eV.", "HSE06": -0.73, "screened hybrid": -0.87, "r²SCAN+rVV10": -0.92, "rev-vdW-DF2": -0.92}, {"member": "Cu_Se", "note": "HSE06's gap is 1.98 eV.", "HSE06": -0.2, "screened hybrid": -0.17, "r²SCAN+rVV10": -0.16, "rev-vdW-DF2": -0.1}, {"member": "Zn_Se", "note": "HSE06's gap is 1.98 eV.", "screened hybrid": -0.63, "r²SCAN+rVV10": -0.59, "rev-vdW-DF2": -0.46}, {"member": "Ga_Se", "note": "HSE06's gap is 1.98 eV.", "HSE06": -0.67, "r²SCAN+rVV10": -0.61, "rev-vdW-DF2": -0.56}, {"member": "Ge_Se", "note": "HSE06's gap is 1.98 eV.", "HSE06": -0.97, "screened hybrid": -0.89, "r²SCAN+rVV10": -0.85, "rev-vdW-DF2": -0.76}, {"member": "As_Se", "note": "HSE06's gap is 1.98 eV.", "HSE06": -0.97, "screened hybrid": -0.92, "r²SCAN+rVV10": -0.9, "rev-vdW-DF2": -0.76}, {"member": "Br_Se", "note": "HSE06's gap is 1.98 eV.", "HSE06": -0.06, "screened hybrid": -0.02, "r²SCAN+rVV10": -0.03, "rev-vdW-DF2": 0.0}, {"member": "Y_Se", "note": "HSE06's gap is 1.98 eV. At the charge 0, r²SCAN+rVV10 has another shape or spin than HSE06, and rev-vdW-DF2 starts from that. At the charge 0 the same atoms were 0.1 eV lower as another defect, in HSE06, which isn't counted.", "HSE06": -0.63, "screened hybrid": -0.52, "r²SCAN+rVV10": -0.46, "rev-vdW-DF2": -0.37}, {"member": "Zr_Se", "note": "HSE06's gap is 1.98 eV. At the charge 0 the same atoms were 1.3 eV lower as another defect, in HSE06, which isn't counted.", "HSE06": -1.1, "screened hybrid": -1.01, "r²SCAN+rVV10": -0.98, "rev-vdW-DF2": -0.87}, {"member": "Nb_Se", "note": "HSE06's gap is 1.98 eV. At the charge 0 the same atoms were 1.2 eV lower as another defect, in HSE06, which isn't counted.", "HSE06": -0.85, "screened hybrid": -0.75, "r²SCAN+rVV10": -0.69, "rev-vdW-DF2": -0.49}, {"member": "Mo_Se", "note": "HSE06's gap is 1.98 eV.", "HSE06": -1.03, "screened hybrid": -0.87, "rev-vdW-DF2": -0.55}, {"member": "Ru_Se", "note": "HSE06's gap is 1.98 eV.", "HSE06": -0.76, "screened hybrid": -0.67, "r²SCAN+rVV10": -0.63, "rev-vdW-DF2": -0.55}, {"member": "Pd_Se", "note": "HSE06's gap is 1.98 eV.", "HSE06": -1.1, "screened hybrid": -1.06, "r²SCAN+rVV10": -1.08, "rev-vdW-DF2": -0.97}, {"member": "Ag_Se", "note": "HSE06's gap is 1.98 eV.", "HSE06": -0.12, "screened hybrid": -0.08, "r²SCAN+rVV10": -0.08, "rev-vdW-DF2": -0.04}, {"member": "In_Se", "note": "HSE06's gap is 1.98 eV.", "HSE06": -0.51, "screened hybrid": -0.54, "r²SCAN+rVV10": -0.45}, {"member": "Sn_Se", "note": "HSE06's gap is 1.98 eV. At the charge 0, r²SCAN+rVV10 has another shape or spin than HSE06, and rev-vdW-DF2 starts from that.", "HSE06": -0.71, "screened hybrid": -0.61, "r²SCAN+rVV10": -0.59, "rev-vdW-DF2": -0.48}, {"member": "Sb_Se", "note": "HSE06's gap is 1.98 eV.", "HSE06": -0.9, "screened hybrid": -0.82, "r²SCAN+rVV10": -0.79, "rev-vdW-DF2": -0.72}, {"member": "Te_Se", "note": "No such level was found in or near the gap."}, {"member": "I_Se", "note": "HSE06's gap is 1.98 eV.", "HSE06": -0.02, "screened hybrid": 0.01, "r²SCAN+rVV10": -0.01, "rev-vdW-DF2": 0.02}, {"member": "Hf_Se", "note": "HSE06's gap is 1.98 eV. The defect overlaps its images, so this value depends on the cell's size. In r²SCAN+rVV10 it moves by +0.13 eV from Γ to the zone's boundary. At the charge +1 the same atoms were 0.5 eV lower as another defect, in r²SCAN+rVV10's rough search, though against the neutral state the counted one then gained most of that in the main cell. At the charge 0 the same atoms were 1.7 eV lower as another defect, in HSE06, which isn't counted.", "HSE06": -0.76, "screened hybrid": -0.69, "r²SCAN+rVV10": -0.76, "rev-vdW-DF2": -0.73}, {"member": "Ta_Se", "note": "HSE06's gap is 1.98 eV. At the charge +1 the same atoms were 0.9 eV lower as another defect, in r²SCAN+rVV10's rough search, which isn't counted. At the charge 0 the same atoms were 1.3 eV lower as another defect, in HSE06, which isn't counted.", "HSE06": -0.77, "r²SCAN+rVV10": -0.64, "rev-vdW-DF2": -0.56}, {"member": "W_Se", "note": "HSE06's gap is 1.98 eV. At the charge +1, r²SCAN+rVV10 has another shape or spin than HSE06, and rev-vdW-DF2 starts from that. At the charge +1 the same atoms were 0.4 eV lower as another defect, in r²SCAN+rVV10's rough search, which isn't counted. At the charge 0 the same atoms were 1.6 eV lower as another defect, in HSE06, which isn't counted.", "HSE06": -0.71, "screened hybrid": -0.66, "r²SCAN+rVV10": -0.65, "rev-vdW-DF2": -0.64}, {"member": "Re_Se", "note": "No such level was found in or near the gap."}, {"member": "Pt_Se", "note": "No such level was found in or near the gap."}, {"member": "Au_Se", "note": "HSE06's gap is 1.98 eV.", "HSE06": 0.02, "screened hybrid": 0.07, "r²SCAN+rVV10": 0.06, "rev-vdW-DF2": 0.07}, {"member": "Pb_Se", "note": "HSE06's gap is 1.98 eV.", "HSE06": -0.58, "screened hybrid": -0.54, "r²SCAN+rVV10": -0.51, "rev-vdW-DF2": -0.41}, {"member": "Bi_Se", "note": "HSE06's gap is 1.98 eV.", "screened hybrid": -0.73, "r²SCAN+rVV10": -0.71, "rev-vdW-DF2": -0.65}]}, {"quantity": "the (0/-1) level, in eV above the middle of each method's own gap", "methods_and_checks": ["Plane-wave DFT, of single defects or pairs in free-standing monolayers, in cells of 72 to 252 sites at Γ, with no spin–orbit coupling. Each charge's lowest shape and spin was searched for, and charged cells are corrected to a lone defect. HSE06, r²SCAN+rVV10 and rev-vdW-DF2 are relaxed on their own lattices. The screened hybrid, whose exact exchange follows the sheet's screening, is a single point on HSE06's structure. X_Y is X on a site of Y, v a vacancy, ad an adatom and i an interstitial. The levels missed their lab check, by about 15% of the gap against 12 that were measured on substrates, and ordered those no better than chance. HSE06's type of doping was right in 24 of 26 cases. No formation energy was checked against a measurement."], "members": [{"member": "v_Se", "note": "HSE06's gap is 1.98 eV.", "HSE06": 0.55, "screened hybrid": 0.63, "r²SCAN+rVV10": 0.69, "rev-vdW-DF2": 0.75}, {"member": "H_Se", "note": "HSE06's gap is 1.98 eV.", "HSE06": 0.29, "screened hybrid": 0.36, "r²SCAN+rVV10": 0.41, "rev-vdW-DF2": 0.49}, {"member": "B_Se", "note": "HSE06's gap is 1.98 eV.", "HSE06": -0.1, "screened hybrid": -0.01, "r²SCAN+rVV10": 0.03, "rev-vdW-DF2": 0.1}, {"member": "C_Se", "note": "HSE06's gap is 1.98 eV.", "HSE06": 0.9, "screened hybrid": 0.91, "r²SCAN+rVV10": 0.91, "rev-vdW-DF2": 0.91}, {"member": "N_Se", "note": "HSE06's gap is 1.98 eV.", "HSE06": 0.87, "screened hybrid": 0.88, "rev-vdW-DF2": 0.67}, {"member": "O_Se", "note": "HSE06's gap is 1.98 eV.", "HSE06": 1.17, "screened hybrid": 1.12, "r²SCAN+rVV10": 1.04}, {"member": "F_Se", "note": "HSE06's gap is 1.98 eV.", "HSE06": 0.71, "screened hybrid": 0.78, "r²SCAN+rVV10": 0.77}, {"member": "Mg_Se", "note": "HSE06's gap is 1.98 eV.", "HSE06": 0.37, "screened hybrid": 0.43, "r²SCAN+rVV10": 0.42, "rev-vdW-DF2": 0.42}, {"member": "Al_Se", "note": "HSE06's gap is 1.98 eV.", "HSE06": -0.04, "screened hybrid": 0.05, "r²SCAN+rVV10": 0.09, "rev-vdW-DF2": 0.17}, {"member": "Si_Se", "note": "HSE06's gap is 1.98 eV.", "HSE06": 0.69, "screened hybrid": 0.72, "r²SCAN+rVV10": 0.7, "rev-vdW-DF2": 0.77}, {"member": "P_Se", "note": "HSE06's gap is 1.98 eV.", "HSE06": 0.2, "screened hybrid": 0.27, "r²SCAN+rVV10": 0.25, "rev-vdW-DF2": 0.26}, {"member": "S_Se", "note": "No such level was found in or near the gap."}, {"member": "Cl_Se", "note": "HSE06's gap is 1.98 eV. At the charge -1, r²SCAN+rVV10 has another shape or spin than HSE06, and rev-vdW-DF2 starts from that.", "HSE06": 0.85, "screened hybrid": 0.88, "r²SCAN+rVV10": 0.87, "rev-vdW-DF2": 0.88}, {"member": "Ti_Se", "note": "HSE06's gap is 1.98 eV. At the charge 0 the same atoms were 1.0 eV lower as another defect, in HSE06, which isn't counted.", "screened hybrid": 0.51, "r²SCAN+rVV10": 0.59}, {"member": "V_Se", "note": "HSE06's gap is 1.98 eV.", "HSE06": 0.22, "screened hybrid": 0.44, "r²SCAN+rVV10": 0.53, "rev-vdW-DF2": 0.66}, {"member": "Cr_Se", "note": "HSE06's gap is 1.98 eV.", "HSE06": 0.02, "screened hybrid": 0.03, "r²SCAN+rVV10": 0.05, "rev-vdW-DF2": 0.1}, {"member": "Mn_Se", "note": "HSE06's gap is 1.98 eV.", "HSE06": 0.62, "r²SCAN+rVV10": 0.77, "rev-vdW-DF2": 0.82}, {"member": "Fe_Se", "note": "HSE06's gap is 1.98 eV.", "HSE06": 0.52, "screened hybrid": 0.54}, {"member": "Co_Se", "note": "HSE06's gap is 1.98 eV. At the charge -1, r²SCAN+rVV10 has another shape or spin than HSE06, and rev-vdW-DF2 starts from that.", "HSE06": 0.59, "screened hybrid": 0.71, "r²SCAN+rVV10": 0.73, "rev-vdW-DF2": 1.04}, {"member": "Ni_Se", "note": "HSE06's gap is 1.98 eV.", "HSE06": 0.63, "screened hybrid": 0.75, "rev-vdW-DF2": 0.95}, {"member": "Cu_Se", "note": "HSE06's gap is 1.98 eV.", "HSE06": 0.49, "screened hybrid": 0.57, "rev-vdW-DF2": 0.66}, {"member": "Zn_Se", "note": "HSE06's gap is 1.98 eV.", "HSE06": 0.42, "screened hybrid": 0.47, "r²SCAN+rVV10": 0.46, "rev-vdW-DF2": 0.46}, {"member": "Ga_Se", "note": "HSE06's gap is 1.98 eV.", "HSE06": 0.05, "screened hybrid": 0.13, "r²SCAN+rVV10": 0.16, "rev-vdW-DF2": 0.21}, {"member": "Ge_Se", "note": "HSE06's gap is 1.98 eV.", "HSE06": 0.46, "r²SCAN+rVV10": 0.49, "rev-vdW-DF2": 0.55}, {"member": "As_Se", "note": "HSE06's gap is 1.98 eV.", "HSE06": -0.02, "screened hybrid": 0.04, "r²SCAN+rVV10": 0.03, "rev-vdW-DF2": 0.08}, {"member": "Br_Se", "note": "HSE06's gap is 1.98 eV.", "HSE06": 0.85, "screened hybrid": 0.87, "rev-vdW-DF2": 0.87}, {"member": "Y_Se", "note": "HSE06's gap is 1.98 eV. At the charge 0, r²SCAN+rVV10 has another shape or spin than HSE06, and rev-vdW-DF2 starts from that. At the charge 0 the same atoms were 0.1 eV lower as another defect, in HSE06, which isn't counted.", "HSE06": -0.09, "screened hybrid": -0.01, "r²SCAN+rVV10": 0.03, "rev-vdW-DF2": 0.1}, {"member": "Zr_Se", "note": "HSE06's gap is 1.98 eV. At the charge 0 the same atoms were 1.3 eV lower as another defect, in HSE06, which isn't counted.", "HSE06": 0.53, "rev-vdW-DF2": 0.65}, {"member": "Nb_Se", "note": "HSE06's gap is 1.98 eV. At the charge 0 the same atoms were 1.2 eV lower as another defect, in HSE06, which isn't counted.", "screened hybrid": 0.49, "r²SCAN+rVV10": 0.47, "rev-vdW-DF2": 0.22}, {"member": "Mo_Se", "note": "HSE06's gap is 1.98 eV.", "HSE06": 0.03, "screened hybrid": 0.13, "r²SCAN+rVV10": 0.19, "rev-vdW-DF2": 0.41}, {"member": "Ru_Se", "note": "HSE06's gap is 1.98 eV.", "HSE06": 0.9, "screened hybrid": 1.0, "r²SCAN+rVV10": 0.94, "rev-vdW-DF2": 0.73}, {"member": "Pd_Se", "note": "HSE06's gap is 1.98 eV.", "HSE06": 1.06, "screened hybrid": 1.11, "r²SCAN+rVV10": 1.08}, {"member": "Ag_Se", "note": "HSE06's gap is 1.98 eV.", "HSE06": 0.54, "screened hybrid": 0.61, "r²SCAN+rVV10": 0.64, "rev-vdW-DF2": 0.69}, {"member": "In_Se", "note": "HSE06's gap is 1.98 eV.", "screened hybrid": 0.36, "r²SCAN+rVV10": 0.36}, {"member": "Sn_Se", "note": "HSE06's gap is 1.98 eV. At the charge 0, r²SCAN+rVV10 has another shape or spin than HSE06, and rev-vdW-DF2 starts from that.", "HSE06": 0.16, "screened hybrid": 0.2, "r²SCAN+rVV10": 0.25, "rev-vdW-DF2": 0.33}, {"member": "Sb_Se", "note": "HSE06's gap is 1.98 eV.", "HSE06": -0.17, "screened hybrid": -0.07, "r²SCAN+rVV10": -0.02, "rev-vdW-DF2": 0.06}, {"member": "Te_Se", "note": "No such level was found in or near the gap."}, {"member": "I_Se", "note": "HSE06's gap is 1.98 eV.", "HSE06": 0.87, "screened hybrid": 0.88, "rev-vdW-DF2": 0.85}, {"member": "Hf_Se", "note": "HSE06's gap is 1.98 eV. At the charge 0 the same atoms were 1.7 eV lower as another defect, in HSE06, which isn't counted.", "HSE06": 0.34, "screened hybrid": 0.39, "r²SCAN+rVV10": 0.46, "rev-vdW-DF2": 0.52}, {"member": "Ta_Se", "note": "HSE06's gap is 1.98 eV. At the charge 0 the same atoms were 1.3 eV lower as another defect, in HSE06, which isn't counted.", "HSE06": 0.35, "screened hybrid": 0.4, "r²SCAN+rVV10": 0.37, "rev-vdW-DF2": 0.34}, {"member": "W_Se", "note": "HSE06's gap is 1.98 eV. At the charge -1, r²SCAN+rVV10 has another shape or spin than HSE06, and rev-vdW-DF2 starts from that. At the charge 0 the same atoms were 1.6 eV lower as another defect, in HSE06, which isn't counted. At the charge -1 the same atoms were 0.4 eV lower as another defect, in HSE06, which isn't counted.", "r²SCAN+rVV10": 0.52}, {"member": "Re_Se", "note": "HSE06's gap is 1.98 eV. The defect overlaps its images, so this value depends on the cell's size. In r²SCAN+rVV10 it moves by +0.15 eV from Γ to the zone's boundary. At the charge 0 the same atoms were 1.3 eV lower as another defect, in HSE06, which isn't counted.", "HSE06": 1.25, "screened hybrid": 1.21, "r²SCAN+rVV10": 1.12}, {"member": "Pt_Se", "note": "HSE06's gap is 1.98 eV.", "HSE06": 1.21, "screened hybrid": 1.24}, {"member": "Au_Se", "note": "HSE06's gap is 1.98 eV.", "HSE06": 0.73, "screened hybrid": 0.79, "r²SCAN+rVV10": 0.79}, {"member": "Pb_Se", "note": "HSE06's gap is 1.98 eV.", "HSE06": 0.35, "screened hybrid": 0.42, "r²SCAN+rVV10": 0.42, "rev-vdW-DF2": 0.43}, {"member": "Bi_Se", "note": "HSE06's gap is 1.98 eV.", "HSE06": -0.08, "screened hybrid": 0.02, "r²SCAN+rVV10": 0.06, "rev-vdW-DF2": 0.13}]}]}